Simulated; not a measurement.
{"formula": "LaInS2", "space_group": "R3m", "property": "effective masses", "method": {"name": "r²SCAN+rVV10 without spin–orbit coupling or phonons, as the bare bands' conductivity masses, averaged over each edge's carriers at 300 K", "program": "The DFT code and BoltzTraP2 26.3.1", "known_error": "In our tests against HSE06 with spin–orbit coupling, r²SCAN's mean masses were 8% off for the electrons of 12 semiconductors and 13% off for the holes of nine, which were mostly too light."}, "notes": ["A carrier's mass is the harmonic mean over directions.", "The distance to the next band is the least at one k-point, among the states within 0.1 eV of the edge.", "Spin–orbit coupling on its heavy atoms can change the masses markedly.", "Coordinates of k are in the reciprocal axes of the conventional cell.", "The remaining notes are on the crystal's structure and ground state.", "The gap in r²SCAN+rVV10 is typically 20 to 30% too narrow, by our tests."], "structure": {"cell": {"a": 4.24, "c": 22.109}, "sites": [["La", "3a", 0, 0, 0], ["In", "3a", 0, 0, 0.1721], ["S", "3a", 0, 0, 0.3976], ["S", "3a", 0, 0, 0.5912]], "relaxed_in": "r²SCAN+rVV10", "starting_structure": "a calculated one from the Alexandria database"}, "values": {"electron_mass_mₑ": 1.5, "electron_masses_by_direction_mₑ": {"in the ab plane": 1.2, "along c": 3.4}, "electron_density_of_states_mass_mₑ": 4.3, "effective_density_of_conduction_states_at_300_K_per_cm3": 2.2e+20, "conduction_bottom_at": "zone-boundary point k = (0.5, 0, 0.5)", "distance_to_the_next_conduction_band_eV": 0.57, "hole_mass_mₑ": 0.45, "hole_masses_by_direction_mₑ": {"in the ab plane": 0.6, "along c": 0.3}, "hole_density_of_states_mass_mₑ": 0.46, "effective_density_of_valence_states_at_300_K_per_cm3": 7.7e+18, "valence_top_at": "zone-boundary point k = (0, 0, 1.5)", "distance_to_the_next_valence_band_eV": 1.45}, "ground_state": {"method": "r²SCAN+rVV10", "program": "dft", "energy_above_hull_meV_per_atom": 167, "magnetic_order": "none"}, "run_times": {"this_property": ["r²SCAN+rVV10 single point with band energies, 6 runs (4 atoms, 81 k-points): from 7 s (bands at 55 k-points) to 20 s (bands at 320 k-points) on 4 vCPUs (Intel Xeon), summing to 84 s.", "BoltzTraP2, band interpolation and Boltzmann transport (4 atoms, 2 bands, 614 irreducible k-points): 40 s on 4 vCPUs (AMD EPYC).", "Together these used 8.3 vCPU-minutes."]}}